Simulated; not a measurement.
{"formula": "Sr3CrO5", "space_group": "I4/mcm", "property": "phonon spectrum", "method": {"name": "harmonic phonons by finite displacements in r²SCAN+U", "program": "Our DFT code for the forces and phonopy 4.13 for the interpolation, with our own scripts for the force constants and sums", "known_error": "In our tests of r²SCAN, 11 of 136 crystals with a measured structure had an imaginary mode, and in 7 crystals whose lowest mode was at 20i to 73i cm⁻¹, VASP's lay within 9 cm⁻¹ of it."}, "notes": ["The force constants are from frozen waves at 4 distinct wavevectors, on a superlattice that is at least 13 Å across.", "The LO–TO splitting is from Born charges and ε∞ found by perturbation theory in our DFT code with PBEsol+U, on the crystal as relaxed in PBEsol+U, with a U of 2.8 eV on Cr, so the longitudinal modes and the highest frequency are less sure than the rest.", "The optical frequencies at Γ are without the shift of the longitudinal modes.", "The zone's boundary is listed only where a wave doubles the cell.", "The dispersion's lines are in the reciprocal axes of the conventional cell, and run from Γ up to the wave that doubles the primitive cell. A point with * is interpolated, which is least sure for the lowest branches, and can make a real mode imaginary. At ζ = 0 the longitudinal modes have their shift for that direction.", "A negative frequency is an imaginary one.", "Wavevectors q are in the reciprocal axes of the conventional cell.", "The remaining notes are on the crystal's structure and ground state.", "In our tests on oxides, the gap in r²SCAN with a U missed measured ones by 0.5 eV on average, and was about as often too wide as too narrow.", "r²SCAN+U can choose the wrong magnetic order, or give one to a crystal that really has none."], "caution": "Some of these results are doubtful; see the notes after them.", "structure": {"cell": {"a": 6.862, "c": 11.295}, "sites": [["Sr", "4a", 0, 0, 0.25], ["Sr", "8h", 0.1786, 0.6786, 0], ["Cr", "4b", 0, 0.5, 0.25], ["O", "4c", 0, 0, 0], ["O", "16l", 0.1416, 0.6416, 0.3474]], "relaxed_in": "r²SCAN+U (U = 1 eV on Cr)", "starting_structure": "a guess, made by putting other elements into another crystal's structure, and relaxing or resizing it with learned potentials"}, "values": {"has_imaginary_modes": true, "most_imaginary_frequency_cm-1": -120, "most_imaginary_at": "q = (0, 0, 1)", "highest_frequency_cm-1": 816, "optical_frequencies_at_gamma_cm-1": [-58, -13, 81, 81, 85, 85, 96, 107, 107, 110, 110, 116, 116, 123, 142, 149, 149, 150, 158, 158, 158, 163, 171, 171, 189, 189, 207, 228, 231, 235, 270, 288, 288, 312, 312, 312, 322, 322, 343, 355, 365, 393, 393, 714, 725, 725, 728, 735, 735, 795, 797], "highest_longitudinal_frequency_at_gamma_cm-1": 811, "frequencies_at_zone_boundary_cm-1": {"q = (0, 0, 1)": [-120, 37, 47, 47, 78, 78, 85, 95, 95, 96, 96, 96, 128, 128, 129, 129, 129, 138, 138, 155, 166, 166, 169, 169, 178, 195, 195, 209, 209, 220, 223, 264, 273, 294, 294, 299, 299, 302, 307, 309, 316, 328, 328, 383, 386, 386, 709, 709, 714, 754, 754, 796, 805, 816], "q = (1/2, 1/2, 0)": [-62, -20, 52, 54, 57, 80, 86, 88, 92, 105, 113, 115, 116, 121, 130, 132, 135, 137, 138, 144, 148, 165, 168, 179, 192, 193, 199, 201, 204, 214, 217, 221, 243, 250, 288, 300, 301, 313, 321, 324, 325, 331, 339, 349, 393, 430, 708, 715, 733, 741, 753, 775, 796, 807], "q = (1/2, 0, 1/2)": [-4, -4, 55, 55, 76, 76, 82, 82, 98, 98, 105, 105, 123, 123, 130, 130, 136, 136, 150, 150, 150, 150, 161, 161, 182, 182, 183, 183, 214, 214, 228, 228, 264, 264, 300, 300, 304, 304, 317, 317, 336, 336, 376, 376, 379, 379, 718, 718, 733, 733, 771, 771, 800, 800]}, "dispersion_cm-1": {"(ζ, 0, 0)": {"ζ = 0": [-58, -13, 0, 0, 0, 81, 81, 85, 89, 96, 107, 110, 110, 116, 117, 121, 123, 142, 149, 150, 158, 158, 158, 160, 163, 171, 189, 189, 207, 223, 228, 231, 235, 270, 287, 293, 312, 312, 322, 322, 343, 355, 365, 384, 393, 400, 714, 725, 725, 728, 735, 795, 796, 797], "ζ = 1/2*": [-71, 51, 54, 64, 73, 84, 84, 89, 94, 95, 100, 105, 119, 128, 129, 135, 137, 139, 143, 144, 149, 151, 157, 162, 169, 176, 204, 205, 206, 208, 228, 231, 253, 271, 296, 299, 303, 306, 316, 321, 323, 357, 360, 372, 379, 392, 710, 720, 724, 742, 770, 774, 797, 803], "ζ = 1": [-120, 37, 47, 47, 78, 78, 85, 95, 95, 96, 96, 96, 128, 128, 129, 129, 129, 138, 138, 155, 166, 166, 169, 169, 178, 195, 195, 209, 209, 220, 223, 264, 273, 294, 294, 299, 299, 302, 307, 309, 316, 328, 328, 383, 386, 386, 709, 709, 714, 754, 754, 796, 805, 816]}, "(ζ, ζ, 0)": {"ζ = 0": [-58, -13, 0, 0, 0, 81, 81, 85, 89, 96, 107, 110, 110, 116, 117, 121, 123, 142, 149, 150, 158, 158, 158, 160, 163, 171, 189, 189, 207, 223, 228, 231, 235, 270, 287, 293, 312, 312, 322, 322, 343, 355, 365, 384, 393, 400, 714, 725, 725, 728, 735, 795, 796, 797], "ζ = 1/4*": [-55, 35, 50, 58, 59, 81, 84, 88, 89, 99, 104, 110, 112, 112, 127, 133, 137, 139, 140, 146, 148, 152, 157, 163, 183, 183, 185, 195, 217, 218, 218, 223, 224, 283, 292, 298, 303, 305, 323, 325, 336, 344, 347, 368, 397, 416, 711, 720, 729, 739, 739, 785, 797, 804], "ζ = 1/2": [-62, -20, 52, 54, 57, 80, 86, 88, 92, 105, 113, 115, 116, 121, 130, 132, 135, 137, 138, 144, 148, 165, 168, 179, 192, 193, 199, 201, 204, 214, 217, 221, 243, 250, 288, 300, 301, 313, 321, 324, 325, 331, 339, 349, 393, 430, 708, 715, 733, 741, 753, 775, 796, 807]}, "(0, 0, ζ)": {"ζ = 0": [-13, 0, 0, 0, 59, 81, 81, 85, 85, 96, 107, 107, 110, 110, 116, 117, 123, 142, 149, 149, 150, 158, 158, 158, 171, 171, 189, 189, 197, 228, 231, 235, 270, 287, 287, 308, 312, 312, 322, 322, 333, 343, 355, 365, 393, 393, 725, 725, 728, 735, 735, 795, 797, 811], "ζ = 1/2*": [-65, 27, 45, 45, 69, 75, 75, 84, 84, 96, 97, 99, 99, 120, 120, 123, 140, 148, 148, 152, 154, 154, 166, 173, 173, 180, 194, 194, 210, 223, 225, 244, 280, 288, 288, 290, 305, 305, 325, 328, 328, 330, 339, 376, 390, 390, 715, 715, 721, 747, 747, 796, 801, 814], "ζ = 1": [-120, 37, 47, 47, 78, 78, 85, 95, 95, 96, 96, 96, 128, 128, 129, 129, 129, 138, 138, 155, 166, 166, 169, 169, 178, 195, 195, 209, 209, 220, 223, 264, 273, 294, 294, 299, 299, 302, 307, 309, 316, 328, 328, 383, 386, 386, 709, 709, 714, 754, 754, 796, 805, 816]}}, "density_of_states": {"bin_width_cm-1": 50, "percent_of_modes": [3, 14, 18, 14, 9, 7, 12, 6, 1, 0, 0, 0, 0, 0, 8, 5, 2], "percent_imaginary": 2.0}, "mean_frequency_cm-1": null, "zero_point_energy_meV_per_atom": null, "vibrational_entropy_J_per_K_mol_atoms": null, "isochoric_heat_capacity_J_per_K_mol_atoms": null}, "ground_state": {"method": "r²SCAN+U", "program": "our DFT code", "energy_above_hull_meV_per_atom": 30, "magnetic_order": "antiferromagnetic", "kind_of_order_is_decided_in_this_method": false}, "notes_on_the_results": {"notes": ["There are imaginary modes at 4 of the 4 wavevectors that were calculated. The lowest calculated mode is 120i cm⁻¹ at the zone-boundary point q = (0, 0, 1). It has 96% of its kinetic energy on O. O moves furthest. So the crystal would distort at 0 K, unless zero-point motion prevents it. Heat can make such a structure stable, which harmonic phonons can't show.", "The sums over the modes don't count as values, since they need every mode to be real. With every imaginary mode, which is 2.0% of all, taken as a real one of the same size, the sums over the zone give a mean frequency of 275 cm⁻¹, a zero-point energy of 51.1 meV per atom, and at 298 K an entropy of 28.0 and a heat capacity of 20.9 J/(K·mol of atoms). The lowest gap in the spectrum runs from 430 to 708 cm⁻¹.", "The forces are those of its calculated antiferromagnetic order at 0 K.", "The remaining notes are on the crystal's structure and ground state.", "The magnetic order is undecided, since the lowest states are too close to rank with confidence.", "The gap depends on the order: in r²SCAN+U and on the same k-points, another state, with a net moment of 2.0 μB per formula unit, has a gap that is 0.34 eV narrower."]}, "run_times": {"this_property": ["Our DFT code, r²SCAN+U single point (18 atoms, 128 k-points, spin-polarised): 93 s on 4 vCPUs (Intel Xeon).", "Our DFT code, r²SCAN+U single point, 41 runs (spin-polarised): from 32 s (18 atoms, 128 k-points) to 4.0 min (36 atoms, 64 k-points) on 16 vCPUs, summing to 73 min.", "Our DFT code, PBEsol+U single point, 5 runs (18 atoms, spin-polarised): from 17 s (32 k-points) to 84 s (144 k-points) on 4 vCPUs (Intel Xeon), summing to 2.9 min.", "Our DFT code, PBEsol+U search for the lowest filling of the orbitals, 2 runs (18 atoms, 16 k-points, spin-polarised, light settings): 12 to 15 s each on 4 vCPUs (Intel Xeon).", "Our DFT code, PBEsol+U relaxation (18 atoms, 32 k-points, spin-polarised, 5 steps): 36 s on 4 vCPUs (Intel Xeon).", "Our DFT code, PBEsol+U single point with band energies (18 atoms, 144 k-points, bands at 42 k-points, spin-polarised): 12 s on 16 vCPUs (AMD EPYC).", "Our DFT code, PBEsol+U single point with band energies (18 atoms, 144 k-points, bands at 16 k-points, spin-polarised): 65 s on 4 vCPUs (Intel Xeon).", "Our DFT code, PBEsol+U DFPT permittivity and Born charges with their ground state (18 atoms, 75 k-points, further k-points of its own for the field's response, spin-polarised): 38 s on 16 vCPUs (AMD EPYC).", "phonopy, phonon spectrum and thermal properties from given force constants (18 atoms): 3 s on 4 vCPUs (AMD EPYC).", "phonopy, phonon density of states from given force constants (18 atoms): 2 s on 4 vCPUs (AMD EPYC).", "phonopy, phonon dispersion from given force constants (18 atoms): 1 s on 4 vCPUs (AMD EPYC).", "Together these used 20 vCPU-hours."]}}